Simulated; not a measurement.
{"formula": "La6CoNi2", "space_group": "P2_1/c", "property": "Bader charges", "method": {"name": "r²SCAN, with Bader's analysis of the density", "program": "our DFT code", "known_error": "In our tests on over 100 crystals, our DFT code's and VASP's mean charges of an element differed by 0.01 e in the median, and by about 0.3 e at most, in perchlorates, where our DFT code's match a calculation with all the electrons."}, "notes": ["Sites are numbered by element in the order of the structure's list, and are given only where an element's atoms differ by 0.05 e or more.", "A Bader charge is not an oxidation state: in a salt it's usually smaller, and in an alloy it also counts how the atoms share the space.", "Our own script averages the atoms' charges, and gives any maximum of the density on a bond between two like atoms of a non-metal or metalloid to those atoms.", "Electrons between the atoms, as in an electride, count as an atom's unless the density has a maximum there.", "The remaining notes are on the crystal's structure and ground state.", "r²SCAN puts the magnetic metals Cr, Fe and Co too low in energy beside many of their compounds, so one that has been made can seem unstable, most of all where that element is among its competing phases."], "structure": {"cell": {"a": 6.766, "b": 7.267, "c": 12.271, "beta": 120.55}, "sites": [["La", "4e", 0.0929, 0.0581, 0.2505], ["La", "4e", 0.2639, 0.6837, 0.0856], ["La", "4e", 0.3806, 0.1759, 0.0683], ["Co", "2a", 0, 0, 0], ["Ni", "4e", 0.3234, 0.107, 0.7753]], "relaxed_in": "r²SCAN", "starting_structure": "a calculated one from the Alexandria database"}, "values": {"mean_charges_e": {"La": 0.78, "Co": -1.48, "Ni": -1.62}, "charges_of_unlike_sites_e": {"La1": 0.81, "La2": 0.74, "La3": 0.8}, "mean_basin_volumes_Å3": {"La": 30.3, "Co": 23.0, "Ni": 27.6}}, "ground_state": {"method": "r²SCAN", "program": "our DFT code", "energy_above_hull_meV_per_atom": 57, "magnetic_order": "none"}, "run_times": {"this_property": ["Our DFT code, r²SCAN single point with Bader charges (18 atoms, 180 k-points): 39 s on 16 vCPUs (Intel Xeon)."]}}